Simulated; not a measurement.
{"formula": "CdRhNpO6", "space_group": "P-31c", "property": "band gap", "method": {"name": "HSE06, without phonons or spin–orbit coupling", "program": "dft", "known_error": "We have no test on such magnets, and in our tests on four magnetic dioxides of actinides HSE06 missed the measured gap by 0.3 eV on average."}, "notes": ["Whether the gap is direct is judged in the zone of the magnetic cell, which is twice as large as the crystal's primitive cell and folds its bands.", "Spin–orbit coupling, which is left out, splits a partly filled f shell, and may change this gap markedly.", "The remaining notes are on the crystal's structure and ground state.", "A partly filled 5f shell has several states in r²SCAN, and a calculation can end in one that is up to 0.1 eV per atom above the lowest, with another gap and another ranking of the magnetic orders.", "The ground state's moments on neptunium are the spins alone, without the orbital moments that spin–orbit coupling brings. The real moments on neptunium, and their order, may be quite different, or they may vanish.", "r²SCAN puts the filled 5f levels of neptunium too high and the empty ones too low, so the real gap may be much wider than r²SCAN's, as it was by 1.5 to 2 eV in our tests of three dioxides.", "The magnetic orders were compared without spin–orbit coupling, which is strong on Rh, and can change which is lowest.", "r²SCAN can choose the wrong magnetic order, or give one to a crystal that really has none."], "caution": "Some of these results are doubtful; see the notes after them.", "structure": {"cell": {"a": 5.285, "c": 9.726}, "sites": [["Cd", "2b", 0, 0, 0], ["Rh", "2c", "1/3", "2/3", 0.25], ["Np", "2d", "2/3", "1/3", 0.25], ["O", "12i", 0.0109, 0.3589, 0.1372]], "relaxed_in": "r²SCAN", "starting_structure": "a calculated one from the Alexandria database"}, "values": {"band_gap_eV": 1.29, "gap_type": "direct", "least_direct_gap_eV": 1.29, "band_gap_with_spin_orbit_eV": null}, "ground_state": {"method": "r²SCAN", "program": "dft", "energy_above_hull_meV_per_atom": 77, "band_gap_eV": 0.13, "band_gap_with_spin_orbit_eV": 0.13, "magnetic_order": "antiferromagnetic"}, "notes_on_the_results": {"notes": ["The moments change markedly in HSE06: one on Np is 0.00 μB, against 1.07 μB in r²SCAN.", "HSE06 can hold up moments and open a false gap in a compound of a 4d or 5d metal that is really a metal, as many ruthenates and molybdates are.", "HSE06 with spin–orbit coupling isn't set up here for magnets. The change that the coupling makes in r²SCAN would leave a gap of 1.29 eV, but what it does to this partly filled shell there needn't hold in HSE06.", "The remaining notes are on the crystal's structure and ground state.", "In its magnetic order, a distortion strains the crystal by up to 1.0% and shifts atoms by up to 0.05 Å, which is averaged out in the structure that is given.", "The ground state's band edges weren't searched for again with spin–orbit coupling, so its gap with that may be too wide."]}, "run_times": {"this_property": ["HSE06 single point with band energies (36 atoms, 16 k-points, bands at 6 k-points, spin-polarised): 25 min on 32 vCPUs (Intel Xeon).", "PBEsol+U single point (36 atoms, 6 k-points, spin-polarised): 93 s on 4 vCPUs (Intel Xeon).", "HSE06 single point, with its SCF unconverged, 2 runs (36 atoms, 16 k-points, spin-polarised): 12 to 18 min each on 16 vCPUs (Intel Xeon).", "Together these used 21 vCPU-hours."]}}